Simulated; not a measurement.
{"formula": "Ag2PbThBr8", "space_group": "P-1", "property": "orbital make-up of the electronic states", "method": {"name": "r²SCAN+rVV10, with Löwdin's projections of the states", "program": "our DFT code", "known_error": "In our tests on 61 crystals, our DFT code and VASP agreed within 0.05 eV on a centre and 1 point on a share nine times in ten, but another choice of orbitals often changes a share by 10 to 60% of itself, and typically moves a centre by 0.1 eV, or by 0.3 for an early metal's d and 0.7 for a metal's p."}, "notes": ["Our DFT code projects the states on free atoms' orbitals, made orthogonal by Löwdin's method, and our own script averages over energy, so counts and shares are approximate.", "A shell's centre is the mean energy of the middle 80% of its filled states, over all its element's atoms, and its marks are the means around their 10% and 90% points. Its count includes its share of the bonds, so a formally empty shell has one too.", "Energies are from the valence-band top, and states are counted down to −12 eV, or −17 for Pb 6s, Pb 6p, Th 6d and Br 4p. A shell may have gaps between its marks, so its centre is a mean and needn't be a level. Weight in a distant band can pull a mark far out, and the centre too.", "The shares of the highest filled and the lowest empty state are means over any states that are degenerate with them. Those within 0.3 eV can differ, since a flatter band nearby can outweigh that state.", "In reality the 5f states of Th are much changed by spin–orbit coupling and by correlation, which are left out, so their figures are only a rough guide.", "The rest of the states lies in shells that aren't named, such as most elements' outer s, or in no orbital, as between the atoms. Most metals' empty p shells aren't projected on, so their neighbours' counts and shares take in part of that weight.", "The d shell of Th is wide enough to take in part of the neighbours' states, so its weight in the filled states can be too high.", "The f shell of Th is empty in the free atom, so its count is mixed in from other states, and its weight in the filled states depends much on the projection.", "r²SCAN puts the empty f levels of Th too low, so their share of the lowest empty states can be too high.", "These states are calculated without spin–orbit coupling, which would split Br 4p, Pb 6p, Th 5f and Th 6d.", "The remaining notes are on the crystal's structure and ground state.", "r²SCAN+rVV10 puts Cu's and Ag's filled d levels too high, so such a compound's gap is typically 1 to 2 eV too narrow, and can close.", "With spin–orbit coupling a gap in r²SCAN+rVV10 is usually too narrow, so it needn't be nearer the real one than the gap without."], "values": {"filled_shells": {"Ag 4d": {"electrons_per_atom": 9.9, "centre_eV": -2.27, "lower_mark_eV": -3.6, "upper_mark_eV": -0.8}, "Pb 6s": {"electrons_per_atom": 2.0, "centre_eV": -7.02, "lower_mark_eV": -8.1, "upper_mark_eV": -1.4}, "Pb 6p": {"electrons_per_atom": 1.3, "centre_eV": null, "lower_mark_eV": null, "upper_mark_eV": -1.7}, "Th 6d": {"electrons_per_atom": 2.1, "centre_eV": null, "lower_mark_eV": null, "upper_mark_eV": -1.7}, "Th 5f": {"electrons_per_atom": 0.6, "centre_eV": -1.93, "lower_mark_eV": -3.1, "upper_mark_eV": -1.0}, "Br 4p": {"electrons_per_atom": 5.3, "centre_eV": -2.4, "lower_mark_eV": -3.8, "upper_mark_eV": -0.9}}, "shares_within_0.3_eV_of_the_valence_band_top_percent": {"Br 4p": 60, "Ag 4d": 33, "Pb 6s": 2, "Th 6d": 1, "Pb 6p": 1, "Th 5f": 1, "the rest": 3}, "shares_within_0.3_eV_of_the_conduction_band_bottom_percent": {"Th 5f": 81, "Pb 6p": 10, "Br 4p": 3, "Th 6d": 2, "the rest": 5}, "shares_of_the_highest_filled_state_percent": {"Br 4p": 61, "Ag 4d": 31, "Pb 6s": 3, "Th 5f": 2, "the rest": 3}, "shares_of_the_lowest_empty_state_percent": {"Th 5f": 52, "Pb 6p": 34, "Br 4p": 7, "the rest": 7}}, "structure": {"cell": {"a": 6.839, "b": 6.868, "c": 8.882, "alpha": 71.47, "beta": 90.04, "gamma": 79.42}, "sites": [["Ag", "2i", 0.5125, 0.2996, 0.186], ["Pb", "1a", 0, 0, 0], ["Th", "1b", 0, 0, 0.5], ["Br", "2i", 0.0899, 0.275, 0.1974], ["Br", "2i", 0.1293, 0.2383, 0.6763], ["Br", "2i", 0.385, 0.7563, 0.5193], ["Br", "2i", 0.4092, 0.743, 0.088]], "relaxed_in": "r²SCAN+rVV10", "starting_structure": "a calculated one from the Alexandria database"}, "ground_state": {"method": "r²SCAN+rVV10", "program": "our DFT code", "energy_above_hull_meV_per_atom": 60, "magnetic_order": "none"}, "notes_on_the_results": {"notes": ["Part of Pb 6p lies far down, among the s bands, which pull its lower mark down to −13.9 eV, and can pull its centre too, which comes out at −4.20 eV, so neither is given as a value.", "Part of Th 6d lies far down, among the s bands, which pull its lower mark down to −14.7 eV, and can pull its centre too, which comes out at −4.35 eV, so neither is given as a value."]}, "run_times": {"this_property": ["Our DFT code, r²SCAN+rVV10 single point with density of states (12 atoms, 48 k-points, 567-point k-mesh for the density of states): 36 s on 16 vCPUs (AMD EPYC)."]}}